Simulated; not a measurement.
{"material": "CaMg₂ on AlN(0001)", "family": "contacts to nitride semiconductors", "design": {"semiconductor": "AlN", "face": "(0001)", "contact": "CaMg2"}, "name": "CaMg₂ on AlN(0001)", "semiconductor": "AlN", "semiconductor_face": "(0001)", "contact": "CaMg2", "contact_structure": "relaxed from COD 4313238", "contact_space_group": "P6_3/mmc", "spin": "none, so any magnetic order is left out", "terminating_element": null, "segregated_element": null, "method": "Periodic cells of alternating semiconductor and contact, each with two interfaces and its own orientation of the contact, which takes the strain. The learned potential PET-MAD chose each cell's endings and arrangement. Our DFT code then relaxed all but the semiconductor's middle in r²SCAN (PAW, 480 eV). A barrier joins r²SCAN's Fermi level to the bulk's HSE06 band edges through the electrostatic potential in that middle, with spin–orbit coupling in the valence edge. It is the named face's, and the interface energy is the mean of that face's and the opposite one's. The interface energy is against the bulk semiconductor and the strained contact, whose strain energy is the learned potential's, at the chemical potentials given, which are in the middle of any range that is left free, and against the pure element for any added atoms. That with no reservoir has each cell at the potentials that favour it least, of those that the two crystals allow. A relaxation has settled once its forces are under 0.12 eV/Å and the next step promises under 0.03 eV, or once they are under 0.35 eV/Å and two steps have gained under 0.03 eV.", "check_against_measurements": {"summary": "This method failed its comparison with measurements on such contacts. Against published electron barriers of 13 contacts on GaN and AlN, it was 1.16 eV off (root mean square), though studies of n-type and p-type layers differ by more than that among themselves. Within one study, the difference between two contacts was 1.00 eV off, which is worse than the 0.42 eV of predicting none. AlGaN₂, BN, most compounds and interface energies are unchecked. That comparison came before the search was made to favour stoichiometric faces, and a rerun of most of its cases was still worse than predicting none. The calculated gaps of GaN and AlN are 3.15 and 5.61 eV, against a measured 3.43 (Liu et al., MRS Proceedings) and 6.02 (Physical Review B 82, 075208, 2010). So these values are this method's, and aren't known to be a real contact's.", "properties": {}}, "notes": ["with one cell, the barrier is that of the arrangement found, and another search could give a different one", "on this polar face the barrier is rough, as the potential's slope in the semiconductor's middle is followed in a straight line to the face", "every interface is clean and at 0 K; the search lets the outer 3 to 4 Å of each crystal mix, which for a reactive metal can take up most or all of the contact, as that may be only 11 Å thick", "the search is short and can miss the lowest arrangement, and the barriers have no image lowering or band bending", "the k-mesh is shifted to leave out the zone's centre, so states at a band's very edge aren't sampled; a negative barrier means that the Fermi level lies in the band, and its size is rough", "VASP supplied the band edges' small steps from the k-mesh to the true extrema, and the spin–orbit shift", "in choosing the cells, any more or less N than a stoichiometric face has was priced at whichever end of the semiconductor's range of chemical potentials favours it least", "the search could add or remove outer atoms, so the element that meets the contact needn't be the one that usually ends this face"], "electron_barrier_eV": 2.35, "hole_barrier_eV": 3.26, "hse06_band_gap_eV": 5.61, "interface_energy_J_per_m2": 1.22, "interface_energy_with_no_reservoir_J_per_m2": 1.22, "values_are": "means over the cells", "cells_without_a_result": 0, "barrier_standard_error_eV": 0.27, "barrier_standard_error_is": "from the 0.27 eV by which such a contact's cells usually scatter", "chemical_potentials_against_the_elements_eV": {"Al": -1.63, "N": -1.63, "Ca": -0.2, "Mg": -0.1}, "cells": [{"contact_face": "(0001)", "contact_strains_percent": [-0.2, -0.2], "area_angstrom2": 33.4, "formula": "Al36Ca8Mg16N36", "electron_barrier_eV": 2.35, "hole_barrier_eV": 3.26, "interface_energy_J_per_m2": 1.22, "rough_electron_barrier_at_the_opposite_face_eV": 2.83, "k_mesh": [6, 6, 1], "largest_force_eV_per_angstrom": 0.071, "relaxation_settled": true, "thickest_mixed_layer_angstrom": 0.0, "contact_atoms": 24, "contact_atoms_over_3.6_angstrom_from_the_semiconductors": 18, "structure_from_the_learned_potential": {"lattice_angstrom": [[6.212, 0.0, 0.0], [-3.106, 5.38, 0.0], [-3.101, 1.789, 42.549]], "species": ["Mg", "Mg", "Mg", "Ca", "Mg", "Ca", "N", "N", "N", "N", "Al", "Al", "Al", "Al", "N", "N", "N", "N", "Al", "Al", "Al", "Al", "N", "N", "N", "N", "Al", "Al", "Al", "Al", "N", "N", "N", "N", "Al", "Al", "Al", "Al", "N", "N", "N", "N", "Al", "Al", "Al", "Al", "N", "N", "N", "N", "Al", "Al", "Al", "Al", "N", "N", "N", "N", "Al", "Al", "Al", "Al", "N", "N", "N", "N", "Al", "Al", "Al", "Al", "N", "N", "N", "N", "Al", "Al", "Al", "Al", "Mg", "Mg", "Mg", "Ca", "Mg", "Ca", "Mg", "Mg", "Mg", "Ca", "Mg", "Ca", "Mg", "Mg", "Mg", "Ca", "Mg", "Ca"], "cartesian_positions_angstrom": [[1.542, 4.48, -14.786], [-0.014, 1.79, -14.785], [3.096, 1.791, -14.783], [-1.555, 4.478, -12.362], [1.548, 2.689, -12.298], [4.659, 0.893, -11.943], [-3.1, 5.372, -10.35], [-1.554, 2.694, -10.351], [-0.008, 5.373, -10.35], [1.551, 2.688, -10.268], [0.016, 1.799, -9.67], [1.552, 4.462, -9.669], [3.088, 1.8, -9.671], [-1.554, 4.479, -9.617], [-0.001, 1.791, -7.778], [1.552, 4.482, -7.778], [3.106, 1.791, -7.779], [-1.553, 4.482, -7.751], [1.553, 2.688, -7.173], [4.658, 2.682, -7.167], [6.206, 0.002, -7.167], [3.111, 0.002, -7.166], [-0.001, -0.001, -5.277], [-1.553, 2.687, -5.277], [3.106, -0.001, -5.277], [1.553, 2.688, -5.279], [1.553, 4.482, -4.677], [3.105, 1.792, -4.676], [-1.553, 4.482, -4.678], [-0.0, 1.792, -4.676], [1.553, 4.483, -2.781], [3.106, 1.793, -2.781], [-1.553, 4.483, -2.781], [0.0, 1.793, -2.781], [0.0, 0.0, -2.193], [-1.553, 2.69, -2.193], [3.106, 0.0, -2.193], [1.553, 2.69, -2.193], [0.0, 0.0, -0.294], [-1.553, 2.69, -0.294], [3.106, 0.0, -0.294], [1.553, 2.69, -0.294], [1.553, 4.483, 0.294], [3.106, 1.793, 0.294], [-1.553, 4.483, 0.294], [0.0, 1.793, 0.294], [1.553, 4.483, 2.193], [3.106, 1.793, 2.193], [-1.553, 4.483, 2.193], [0.0, 1.793, 2.193], [0.0, 0.0, 2.781], [-1.553, 2.69, 2.781], [3.106, 0.0, 2.781], [1.553, 2.69, 2.781], [0.0, 0.0, 4.693], [-1.553, 2.691, 4.693], [3.106, -0.0, 4.693], [1.553, 2.691, 4.693], [1.553, 4.484, 5.259], [3.106, 1.794, 5.258], [-1.553, 4.484, 5.26], [-0.0, 1.794, 5.259], [3.107, 1.794, 7.179], [0.0, 1.795, 7.18], [1.553, 4.484, 7.18], [-1.552, 4.483, 7.182], [0.002, 5.382, 7.734], [-0.0, 0.002, 7.732], [4.659, 2.69, 7.734], [1.554, 2.691, 7.732], [3.103, 5.382, 9.663], [1.551, 2.691, 9.656], [4.658, 2.688, 9.666], [0.002, 5.381, 9.665], [-1.555, 4.484, 10.245], [0.01, 1.8, 10.258], [3.092, 1.801, 10.259], [1.552, 4.47, 10.259], [3.116, 0.007, 12.654], [4.659, 2.678, 12.655], [6.2, 0.007, 12.656], [1.554, 2.687, 14.164], [-1.552, 4.482, 15.133], [4.66, 0.894, 15.742], [3.086, 3.572, 17.6], [1.552, 0.912, 17.601], [0.014, 3.575, 17.602], [4.657, 0.893, 19.534], [-1.554, 4.479, 20.157], [1.551, 2.685, 20.78], [6.199, 0.002, 22.713], [4.656, 2.674, 22.715], [3.112, -0.001, 22.715], [1.549, 2.683, 24.608], [-1.556, 4.477, 25.255], [4.657, 0.891, 25.966]]}, "structure_relaxed_in_r2scan": {"lattice_angstrom": [[6.212, 0.0, 0.0], [-3.106, 5.38, 0.0], [-3.108, 1.794, 42.523]], "species": ["Mg", "Mg", "Mg", "Ca", "Mg", "Ca", "N", "N", "N", "N", "Al", "Al", "Al", "Al", "N", "N", "N", "N", "Al", "Al", "Al", "Al", "N", "N", "N", "N", "Al", "Al", "Al", "Al", "N", "N", "N", "N", "Al", "Al", "Al", "Al", "N", "N", "N", "N", "Al", "Al", "Al", "Al", "N", "N", "N", "N", "Al", "Al", "Al", "Al", "N", "N", "N", "N", "Al", "Al", "Al", "Al", "N", "N", "N", "N", "Al", "Al", "Al", "Al", "N", "N", "N", "N", "Al", "Al", "Al", "Al", "Mg", "Mg", "Mg", "Ca", "Mg", "Ca", "Mg", "Mg", "Mg", "Ca", "Mg", "Ca", "Mg", "Mg", "Mg", "Ca", "Mg", "Ca"], "cartesian_positions_angstrom": [[1.541, 4.487, -14.782], [-0.015, 1.793, -14.781], [3.106, 1.788, -14.783], [-1.552, 4.479, -12.392], [1.554, 2.686, -12.284], [4.657, 0.896, -11.945], [-3.102, 5.376, -10.318], [-1.554, 2.694, -10.317], [-0.006, 5.376, -10.317], [1.552, 2.689, -10.239], [0.016, 1.802, -9.668], [1.552, 4.462, -9.668], [3.088, 1.802, -9.668], [-1.554, 4.482, -9.623], [-0.002, 1.791, -7.76], [1.552, 4.484, -7.759], [3.107, 1.792, -7.759], [-1.554, 4.482, -7.741], [1.552, 2.689, -7.177], [4.658, 2.684, -7.171], [6.207, 0.002, -7.171], [3.11, 0.002, -7.171], [-0.001, 0.0, -5.268], [-1.553, 2.688, -5.269], [3.106, 0.0, -5.269], [1.553, 2.689, -5.272], [1.553, 4.482, -4.683], [3.105, 1.793, -4.683], [-1.553, 4.483, -4.684], [0.0, 1.793, -4.683], [1.553, 4.483, -2.781], [3.106, 1.793, -2.781], [-1.553, 4.483, -2.781], [0.0, 1.793, -2.781], [0.0, 0.0, -2.193], [-1.553, 2.69, -2.193], [3.106, 0.0, -2.193], [1.553, 2.69, -2.193], [0.0, 0.0, -0.294], [-1.553, 2.69, -0.294], [3.106, 0.0, -0.294], [1.553, 2.69, -0.294], [1.553, 4.483, 0.294], [3.106, 1.793, 0.294], [-1.553, 4.483, 0.294], [0.0, 1.793, 0.294], [1.553, 4.483, 2.193], [3.106, 1.793, 2.193], [-1.553, 4.483, 2.193], [0.0, 1.793, 2.193], [0.0, 0.0, 2.781], [-1.553, 2.69, 2.781], [3.106, 0.0, 2.781], [1.553, 2.69, 2.781], [0.0, -0.0, 4.683], [-1.553, 2.69, 4.682], [3.106, 0.0, 4.683], [1.553, 2.69, 4.681], [1.553, 4.482, 5.268], [3.105, 1.794, 5.268], [-1.553, 4.483, 5.268], [0.001, 1.794, 5.268], [3.104, 1.794, 7.17], [0.002, 1.794, 7.17], [1.553, 4.481, 7.169], [-1.553, 4.483, 7.171], [0.002, 5.38, 7.754], [-0.002, 0.001, 7.754], [4.659, 2.687, 7.754], [1.553, 2.69, 7.765], [3.104, 5.381, 9.66], [1.554, 2.69, 9.675], [4.66, 2.686, 9.659], [0.004, 5.381, 9.66], [-1.552, 4.483, 10.262], [0.008, 1.797, 10.292], [3.099, 1.797, 10.292], [1.554, 4.475, 10.292], [3.113, 0.006, 12.683], [4.658, 2.682, 12.684], [6.2, 0.007, 12.687], [1.549, 2.692, 14.172], [-1.555, 4.484, 15.169], [4.659, 0.896, 15.794], [3.078, 3.584, 17.654], [1.538, 0.918, 17.655], [0.006, 3.581, 17.661], [4.657, 0.894, 19.58], [-1.561, 4.484, 20.197], [1.547, 2.689, 20.805], [6.2, 0.003, 22.736], [4.665, 2.67, 22.734], [3.123, -0.002, 22.734], [1.547, 2.688, 24.6], [-1.55, 4.477, 25.249], [4.658, 0.892, 25.95]]}}], "run_times": ["structure search with the learned potential PET-MAD (96 atoms): 639 s on 16 vCPUs (AMD EPYC).", "r²SCAN relaxation in our DFT code (96 atoms): 148 s on 16 vCPUs (Intel Xeon).", "r²SCAN single point in our DFT code (96 atoms): 265 s on 16 vCPUs (Intel Xeon)."]}